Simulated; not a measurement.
{"formula": "CaSc2Te4", "space_group": "Cmcm", "property": "effective masses", "method": {"name": "r²SCAN+rVV10 without spin–orbit coupling or phonons, as the bare bands' conductivity masses, averaged over each edge's carriers at 300 K", "program": "The DFT code and BoltzTraP2 26.3.1", "known_error": "In our tests against HSE06 with spin–orbit coupling, r²SCAN's mean masses were 8% off for the electrons of 12 semiconductors and 13% off for the holes of nine, which were mostly too light."}, "notes": ["A carrier's mass is the harmonic mean over directions.", "The distance to the next band is the least at one k-point, among the states within 0.1 eV of the edge.", "Spin–orbit coupling on its heavy atoms can change the masses markedly.", "Coordinates of k are in the reciprocal axes of the conventional cell.", "The remaining notes are on the crystal's structure and ground state.", "With spin–orbit coupling a gap in r²SCAN+rVV10 is usually too narrow, so it needn't be nearer the real one than the gap without."], "caution": "The crystal's structure or ground state is in some doubt; see the notes after the results.", "structure": {"cell": {"a": 4.175, "b": 13.711, "c": 14.478}, "sites": [["Ca", "4c", 0, 0.1149, 0.25], ["Sc", "8f", 0, 0.3661, 0.0684], ["Te", "4a", 0, 0, 0], ["Te", "4c", 0, 0.4472, 0.25], ["Te", "8f", 0, 0.2727, 0.6149]], "relaxed_in": "r²SCAN+rVV10", "starting_structure": "a calculated one from the Alexandria database"}, "values": {"electron_mass_mₑ": 0.56, "electron_masses_by_direction_mₑ": {"along a": 0.28, "along b": 1.0, "along c": 1.2}, "electron_density_of_states_mass_mₑ": 0.69, "effective_density_of_conduction_states_at_300_K_per_cm3": 1.4e+19, "conduction_bottom_at": "zone-boundary point k = (0, 1, 0)", "distance_to_the_next_conduction_band_eV": 0.06, "hole_mass_mₑ": 0.44, "hole_masses_by_direction_mₑ": {"along c": 0.25, "along b": 0.55, "along a": 1.0}, "hole_density_of_states_mass_mₑ": 0.46, "effective_density_of_valence_states_at_300_K_per_cm3": 7.9e+18, "valence_top_at": "Γ", "distance_to_the_next_valence_band_eV": 0.13}, "ground_state": {"method": "r²SCAN+rVV10", "program": "dft", "energy_above_hull_meV_per_atom": 41, "magnetic_order": "none"}, "notes_on_the_results": {"notes": ["The remaining notes are on the crystal's structure and ground state.", "Another structure of this formula, one built by analogy in space group Pnma, lies 16 meV per atom below the crystal.", "In r²SCAN+rVV10, a gap as narrow as this crystal's is often half the real one, or less."]}, "run_times": {"this_property": ["r²SCAN+rVV10 single point with band energies, 6 runs (14 atoms, 80 k-points): from 11 s (bands at 75 k-points) to 46 s (bands at 320 k-points) on 16 vCPUs, summing to 2.2 min.", "BoltzTraP2, band interpolation and Boltzmann transport (14 atoms, 6 bands, 460 irreducible k-points): 15 s on 4 vCPUs (AMD EPYC).", "Together these used 36 vCPU-minutes."]}}